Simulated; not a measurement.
{"formula": "CuPdP2O7", "space_group": "C2", "property": "Bader charges", "method": {"name": "r²SCAN+U (U = 3 eV on Cu), with Bader's analysis of the density", "program": "our DFT code", "known_error": "In our tests on over 100 crystals, our DFT code's and VASP's mean charges of an element differed by 0.01 e in the median, and by about 0.3 e at most, in perchlorates, where our DFT code's match a calculation with all the electrons."}, "notes": ["Sites are numbered by element in the order of the structure's list, and are given only where an element's atoms differ by 0.05 e or more.", "A Bader charge is not an oxidation state: in a salt it's usually smaller, and in an alloy it also counts how the atoms share the space.", "Our own script averages the atoms' charges, and gives any maximum of the density on a bond between two like atoms of a non-metal or metalloid to those atoms.", "The remaining notes are on the crystal's structure and ground state.", "In our tests on ten oxides and oxychlorides of divalent Cu, the gap in r²SCAN with a U missed measured ones by 0.4 eV on average, and was from 1.0 too narrow to 0.4 too wide.", "r²SCAN+U can choose the wrong magnetic order, or give one to a crystal that really has none.", "Where Cu is beyond divalent, the gap and the moments can be false: r²SCAN with a U gave both to LaCuO₃, whose films are paramagnetic metals (Wang et al., arXiv:2504.07369, 2025)."], "caution": "The crystal's structure or ground state is in some doubt; see the notes after the results.", "values": {"mean_charges_e": {"Cu": 1.38, "Pd": 1.06, "P": 3.89, "O": -1.46}, "charges_of_unlike_sites_e": {"O1": -1.63, "O2": -1.39, "O3": -1.5, "O4": -1.41}, "mean_basin_volumes_Å3": {"Cu": 10.4, "Pd": 17.4, "P": 2.8, "O": 14.0}}, "structure": {"cell": {"a": 7.323, "b": 8.294, "c": 4.667, "beta": 111.88}, "sites": [["Cu", "2a", 0, 0, 0], ["Pd", "2a", 0, 0.3756, 0], ["P", "4c", 0.1834, 0.6813, 0.4181], ["O", "2b", 0, 0.6311, 0.5], ["O", "4c", 0.1396, 0.1819, 0.2677], ["O", "4c", 0.162, 0.8459, 0.2792], ["O", "4c", 0.2035, 0.546, 0.2124]], "relaxed_in": "r²SCAN+U (U = 3 eV on Cu)", "starting_structure": "a calculated one from the Open Quantum Materials Database"}, "ground_state": {"method": "r²SCAN+U", "program": "our DFT code", "energy_above_hull_meV_per_atom": 36, "magnetic_order": "antiferromagnetic"}, "notes_on_the_results": {"notes": ["The remaining notes are on the crystal's structure and ground state.", "The crystal's relaxation moved far from the starting structure.", "The crystal lies 36 meV per atom above another structure of this formula, one built by analogy with a form of HgPdP₂O₇, in space group C2/c."]}, "run_times": {"this_property": ["Our DFT code, r²SCAN+U single point with Bader charges (22 atoms, 144 k-points, spin-polarised): 36 s on 16 vCPUs (AMD EPYC)."]}}